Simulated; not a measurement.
{"formula": "IOF3", "space_group": "P2_12_12_1", "property": "Seebeck coefficient against doping and temperature", "of": {"carriers": "holes"}, "method": {"name": "Boltzmann equation at a constant relaxation time, on HSE06's bands with spin–orbit coupling, as our own script fitted them to its levels and r²SCAN's", "program": "The DFT code and BoltzTraP2 26.3.1", "known_error": "In our only tests with gaps over 1 eV in r²SCAN, on three oxides and TiCoSb, whose gaps reach 2.2 eV, it fell short of all 14 measured coefficients, typically by a third. Our checks add no k-points between the lines that a note describes, so a value can occasionally be off by several times what they show, above all where many bands cross near an edge, as in a supercell."}, "notes": ["Each mass is that of one parabolic band with as many holes and the same conductivity or Seebeck coefficient.", "The values without an axis are for grains of all orientations side by side.", "While one sign of carrier conducts, the coefficient depends on how the relaxation time changes with energy, and not on its length. The second set of values has scattering in proportion to the density of states, which in doped crystals missed measurements by more, nearly always falling short, and sometimes had the wrong sign.", "The highest power factor is sought among the dopings of 10¹⁷ to 10²¹ per cm³ that give the coefficient the carriers' own sign, and leave the Fermi level within 0.5 eV of the gap.", "Doping only moves the Fermi level in the static crystal's bands, which is crude at 10²¹ per cm³. Phonon drag and polarons are left out, and whether the crystal can be so doped or so heated isn't calculated.", "The remaining notes are on the crystal's structure and ground state.", "The gap of a halide in r²SCAN+rVV10 is typically 25 to 35% too narrow, by our tests.", "With spin–orbit coupling a gap in r²SCAN+rVV10 is usually too narrow, so it needn't be nearer the real one than the gap without."], "caution": "The crystal's structure or ground state is in some doubt; see the notes after the results.", "values": {"net_doping_per_cm3": [1e+18, 1e+19, 1e+20, 1e+21], "seebeck_coefficient_microvolt_per_K": {"300 K": [550, 353, 168, 50], "600 K": [643, 445, 252, 96], "900 K": [701, 503, 307, 133]}, "seebeck_coefficient_with_scattering_by_density_of_states_microvolt_per_K": {"300 K": [501, 304, 122, 13], "600 K": [584, 386, 193, 35], "900 K": [635, 437, 241, 64]}, "seebeck_coefficient_by_axis_microvolt_per_K": {"a": {"300 K": [557, 359, 173, 49], "600 K": [645, 447, 253, 84], "900 K": [693, 494, 298, 114]}, "b": {"300 K": [549, 352, 168, 48], "600 K": [644, 446, 253, 95], "900 K": [702, 504, 308, 134]}, "c": {"300 K": [549, 351, 164, null], "600 K": [638, 441, 248, 106], "900 K": [703, 505, 310, 144]}}, "conductivity_over_relaxation_time_1e18_per_ohm_m_s": {"300 K": [0.019, 0.19, 1.9, 14], "600 K": [0.017, 0.17, 1.6, 13], "900 K": [0.014, 0.14, 1.3, 11]}, "conductivity_over_relaxation_time_by_axis_1e18_per_ohm_m_s": {"a": {"300 K": [0.0091, 0.091, 0.9, 7.2], "600 K": [0.0082, 0.081, 0.8, 6.2], "900 K": [0.0066, 0.066, 0.65, 5.0]}, "b": {"300 K": [0.035, 0.35, 3.4, 26], "600 K": [0.03, 0.3, 2.9, 23], "900 K": [0.025, 0.25, 2.4, 20]}, "c": {"300 K": [0.014, 0.14, 1.3, null], "600 K": [0.012, 0.12, 1.1, 8.3], "900 K": [0.0095, 0.094, 0.92, 7.5]}}, "fermi_level_below_the_valence_band_top_eV": {"300 K": [-0.1, -0.04, 0.03, 0.19], "600 K": [-0.26, -0.14, -0.02, 0.17], "900 K": [-0.45, -0.27, -0.09, 0.14]}, "conductivity_mass_in_electron_masses": {"300 K": [1.5, 1.5, 1.5, 2.0], "600 K": [1.7, 1.7, 1.8, 2.2], "900 K": [2.1, 2.1, 2.1, 2.6]}, "seebeck_mass_in_electron_masses": {"300 K": [1.6, 1.6, 1.6, 1.7], "600 K": [1.6, 1.6, 1.6, 1.7], "900 K": [1.7, 1.7, 1.7, 1.7]}, "highest_power_factor_over_relaxation_time_1e10_W_per_m_K2_s": {"300 K": 5.3, "600 K": 13, "900 K": 20}, "doping_at_that_power_factor_per_cm3": {"300 K": 1e+20, "600 K": 4e+20, "900 K": 7e+20}, "seebeck_coefficient_at_that_power_factor_microvolt_per_K": {"300 K": 146, "600 K": 149, "900 K": 162}, "gap_of_these_bands_eV": 4.51}, "structure": {"cell": {"a": 4.954, "b": 5.37, "c": 11.132}, "sites": [["I", "4a", 0.1563, 0.0667, 0.0903], ["O", "4a", 0.1854, 0.6578, 0.5315], ["F", "4a", 0.0335, 0.2813, 0.2197], ["F", "4a", 0.038, 0.0081, 0.6839], ["F", "4a", 0.1787, 0.1222, 0.4611]], "relaxed_in": "r²SCAN+rVV10", "starting_structure": "a calculated one from the Materials Project"}, "ground_state": {"method": "r²SCAN+rVV10", "program": "dft", "energy_above_hull_meV_per_atom": 6, "magnetic_order": "none"}, "notes_on_the_results": {"notes": ["The bands are r²SCAN's, corrected by a fit to HSE06's own levels at 38 k-points. Near the edges the fit misses a point that is left out of it by about 6 meV, on average.", "The bands have a gap of 4.51 eV, against a gap of 3.66 eV in r²SCAN with spin–orbit coupling.", "Within 0.3 eV of their top, the valence bands have maxima at Γ (one valley) and at the zone-boundary point k = (0, 0, 0.5) (one valley, 0.16 eV lower). Here k is in the reciprocal axes of the conventional cell. Valleys with a barrier of under 15 meV between them count as one. Where two bands cross, the interpolation can make the crossing look like a valley.", "The sums count the calculated bands' states within 1.2 eV of the band edges, with BoltzTraP2's limit on the Fermi function's argument (fd._FD_XMAX) set to 60. For the second set, our script finds the mean squared velocity at each energy in bins of 0.005 meV, on up to eight randomly shifted k-meshes.", "BoltzTraP2 interpolated the bands from 304 k-points that symmetry leaves distinct, and misses further points near the edges by about 1 meV. The crystal's lattice planes lie up to 11.1 Å apart, so each k-point near a band edge was put on a line of 12 across the zone, at right angles to those planes. As a check, the sums were repeated with lines of half as many, and with a Fourier series that is smoother from one line to the next, each time with other random shifts. That changes the given tables of Seebeck coefficients and conductivities by 5% or less, with a coefficient's size taken as at least 86 μV/K and at most 500. Any that it changes by over 5%, or doesn't give, is null, as is an axis's coefficient wherever its conductivity is. So is any mass or power factor that rests on one, or itself changes by over 10%, or whose best doping isn't settled.", "The remaining notes are on the crystal's structure and ground state.", "Learned potentials relaxed some other structures of this formula and put them higher, and DFT didn't calculate them, so one may still be lower."]}, "run_times": {"this_property": ["r²SCAN single point, 2 runs (20 atoms): 19 s (32 k-points) and 32 s (144 k-points) on 4 vCPUs (AMD EPYC).", "r²SCAN single point with band energies (20 atoms, 32 k-points, bands at 73 k-points): 17 s on 16 vCPUs (AMD EPYC).", "r²SCAN single point with band energies (20 atoms, 32 k-points, bands at 12 k-points): 24 s on 4 vCPUs (AMD EPYC).", "r²SCAN+SOC single point with band energies, 7 runs (20 atoms, 32 k-points): from 11 s (bands at 5 k-points) to 89 s (bands at 47 k-points) on 16 vCPUs, summing to 4.3 min.", "Gaussian-process model of a hybrid's correction to the bands, 3 runs: 1 to 2 s each on 4 vCPUs (AMD EPYC), summing to 5 s.", "HSE06+SOC single point with band energies, 4 runs (20 atoms, 18 k-points, light settings): from 2.2 min (bands at 6 k-points) to 3.9 min (bands at 9 k-points) on 32 vCPUs (Intel Xeon), summing to 12 min.", "r²SCAN+SOC single point with band energies, 3 runs (20 atoms, 32 k-points): from 1.9 min (bands at 66 k-points) to 2.2 min (bands at 65 k-points) on 16 vCPUs (Intel Xeon), summing to 6.3 min.", "BoltzTraP2, band interpolation and Boltzmann transport, 3 runs (20 atoms, 18 bands): from 28 s (304 irreducible k-points) to 35 s (187 irreducible k-points) on 4 vCPUs (AMD EPYC), summing to 92 s.", "BoltzTraP2, band interpolation and search for valleys (20 atoms, 18 bands, 114 irreducible k-points): 3 s on 4 vCPUs (AMD EPYC).", "Together these used 9.3 vCPU-hours."]}}